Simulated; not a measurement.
{"formula": "Ta2FeCo", "space_group": "Amm2", "property": "magnetic moments under pressure", "method": {"name": "r²SCAN, from cells of slightly less and more volume with the shape and atoms relaxed, at 0 K", "program": "dft", "known_error": "In our tests of r²SCAN on three strongly magnetic metals, the net moment's fall with pressure was within 12% of the measured one in two of them, but three times too small in YFe₂, and in 29 crystals whose d ln m/d ln V was 1 or more, another meta-GGA found no magnetic order in half, and typically differed by a factor of two in the rest."}, "notes": ["The values leave out spin–orbit coupling.", "The remaining notes are on the crystal's structure and ground state.", "r²SCAN puts the magnetic metals Cr, Fe and Co too low in energy beside many of their compounds, so one that has been made can seem unstable, most of all where that element is among its competing phases.", "r²SCAN can give a metal moments that are too large, or that the real one lacks, and can choose the wrong order."], "caution": "Some of these results are doubtful; see the notes after them.", "values": {"log_moment_slope_with_log_volume": null, "hydrostatic_bulk_modulus_GPa": null}, "structure": {"cell": {"a": 3.998, "b": 2.983, "c": 9.481}, "sites": [["Ta", "2a", 0, 0, 0], ["Ta", "2b", 0.5, 0, 0.2834], ["Fe", "2a", 0, 0, 0.7331], ["Co", "2b", 0.5, 0, 0.5528]], "relaxed_in": "r²SCAN", "starting_structure": "a calculated one from the Alexandria database"}, "ground_state": {"method": "r²SCAN", "program": "dft", "energy_above_hull_meV_per_atom": 149, "magnetic_order": "ferrimagnetic", "kind_of_order_is_decided_in_this_method": false}, "notes_on_the_results": {"notes": ["Under pressure the cell's shape doesn't follow smoothly, so the numbers that follow may be far off, and don't count as results. With 2% less and more volume (steps of 0.02 in ln V), and the shape and atoms relaxed, in the same magnetic order, the pressure changes by +6.18 and −5.43 GPa, which is a bulk modulus of 290 GPa. Each 1% of volume changes a by 0.51%, b by −0.07% and c by 0.56%. The integral of the spin density's size, which is 0.40 μB per atom, changes by −15.82% when squeezed and by +22.00% when stretched, so d ln m/d ln V is 9.45. The net moment changes by +0.030 and −0.060 μB per formula unit.", "Its elastic constants didn't settle whether the structure is mechanically stable, and these results are for it with its symmetry kept."]}, "run_times": {"this_property": ["r²SCAN relaxation in a fixed cell, 9 runs (4 atoms, 3,600 k-points, spin-polarised): from 28 s (1 step) to 1.9 min (4 steps) on 16 vCPUs, summing to 11 min."]}}